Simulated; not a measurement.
{"subject": "4H-SiC with Te on 2.08% of the C sites (1.0×10²¹ cm⁻³)", "series": ["Dopants on 2.08% of the C sites of 4H-SiC (1.0×10²¹ cm⁻³)", "Te on C in 4H-SiC"], "host": {"name": "4H-SiC", "space_group": "P6_3mc", "conventional_vectors_ang": {"a": [1.539, -2.665, 0.0], "b": [-3.078, 0.0, 0.0], "c": [0.0, 0.0, -10.077]}, "about": "Its lattice was relaxed beforehand in our DFT code, with r²SCAN.", "conduction_edge_at": "M", "valence_edge_at": "Γ"}, "cell": {"about": "One neutral dopant in a periodic cell with the undoped lattice, so the dopants form an ordered array, all of them substitutional, with no pairs, clusters or compensating defects. It doesn't show whether so much can be dissolved, or how much of it would be active in a real sample. In particular, one neutral dopant can't form a negative DX centre by taking another's electron.", "formula": "Si48C47Te", "nearest_dopants_apart_ang": 10.1, "vectors_ang": [[0.0, 0.0, -10.077], [-9.233, -5.331, 0.0], [-9.233, 5.331, 0.0]]}, "structure": {"method": "r²SCAN in VASP 6.6.1 (our patched build), on a k-mesh of 3×3×3, through Γ, with our own optimiser. PBEsol first relaxed 12 starts with no symmetry in a cell of 72 atoms: the dopant on each of the 2 distinct sites, and on the best one or two, with its neighbours moved out or in, with a bond broken in either of two ways, and shaken. r²SCAN then relaxed the lowest few there, each with the symmetry that it nearly had, and the best once more with no symmetry and a bond stretched. The lowest, and up to three others that might be lower at this concentration, were then relaxed in this cell. A form with less symmetry is taken only if it's lower by about 0.03 eV. In r²SCAN, a dopant whose valence differs from the replaced atom's began with a moment, and unless one is given lost it, or was lower without it. A hybrid's own relaxation, which wasn't run, might trap a carrier that this leaves free.", "known_error": "The search can miss a lower form for a dopant with two or more spare electrons. ", "site": "C 2b, beside 4 Si (hexagonal)", "point_group": "m", "keeps_the_site's_symmetry": false, "dopant's_move_ang": 0.15, "bonds_ang": ["Si 2.347", "Si 2.347", "Si 2.353", "Si 2.497"], "the_replaced_atom's_bonds_ang": ["Si 1.883", "Si 1.883", "Si 1.883", "Si 1.895"], "atoms_near_the_dopant_ang": ["Te 0.000 0.000 0.000", "Si -1.998 1.012 0.703", "Si -0.123 -2.236 0.703", "Si -0.123 -0.071 -2.348", "Si 2.039 1.177 0.832", "C 1.417 0.818 2.555", "C 1.424 2.680 -0.092", "C 3.033 -0.107 -0.092", "C 1.455 0.840 -2.671", "C -1.713 0.844 2.520", "C -0.126 -1.905 2.520", "C 1.448 -2.816 -0.058", "C -1.715 2.662 -0.058", "C -1.700 0.843 -2.652", "C -0.121 -1.894 -2.652", "C -3.272 -0.063 -0.059", "C -1.691 -2.803 -0.059", "Si 2.958 -1.847 0.569", "Si -0.121 3.486 0.569", "Si 1.423 -0.964 3.094", "Si -0.123 1.715 3.094", "Si 1.425 2.607 -1.966", "Si 2.970 -0.070 -1.966", "Si -1.673 -0.966 3.086", "Si 1.423 -2.756 -1.963", "Si -1.676 2.610 -1.963", "Si -3.196 -1.845 0.571", "Si -3.213 -0.065 -1.962", "Si -1.663 -2.750 -1.962"], "other_forms": [{"energy_over_it_eV": 0.24, "site": "C 2b, beside 4 Si (hexagonal)", "point_group": "3m", "keeps_the_site's_symmetry": true, "dopant's_move_ang": 0.05, "bonds_ang": ["Si 2.360", "Si 2.383", "Si 2.383", "Si 2.383"]}, {"energy_over_it_eV": 0.23, "site": "C 2a, beside 4 Si (quasi-cubic)", "point_group": "m", "keeps_the_site's_symmetry": false, "dopant's_move_ang": 0.15, "bonds_ang": ["Si 2.354", "Si 2.354", "Si 2.357", "Si 2.509"]}], "notes": ["Another site or form lies close, and the other methods might prefer it."]}, "lattice_strain": {"method": "r²SCAN in VASP 6.6.1 (our patched build): the doped cell's stress, less the undoped cell's and corrected for the plane waves' cutoff and the forces left on its atoms, over the host's stiffness. This is the strain that would free the cell, to first order, averaged over the dopant's orientations. It includes the free carriers' own effect. The bands below are at the undoped lattice, and the gap's further change is the undoped host's under this strain, in r²SCAN.", "known_error": "Against measured lattices, for 17 dopants in Si, Ge, diamond, GaAs, GaSb and two oxides, the median error in the strain over the dopants' density was 0.25 Å³, or 9%, with every sign right, which passed our check. In those oxides, Nb's in SrTiO₃ was 1% too large, and Sn's in In₂O₃ 37% too small. It has no layered host.", "mean_linear_strain_percent": 0.732, "by_axis_percent": {"across c": 0.742, "along c": 0.713}, "linear_strain_over_the_dopants'_density_ang3": 7.27, "gap's_further_change_eV": -0.009}, "bands": {"method": "Each method is a self-consistent run in VASP 6.6.1 (our patched build) on the structure above, with a Gaussian smearing of 0.08 eV and no spin–orbit coupling. Our own script unfolds its orbitals by projecting them on the host's Bloch states. A doped cell's band edge is where most of the weight of the host's edge state has gone, so the dopant's own states may lie in the gap beyond it. Where the dopant splits degenerate states, an edge or valley is the mean of those that fold onto one k-point of the cell. Changes are from the same cell with no dopant, and an edge's own shift is against the mean potential at the cores of the host's atoms beyond the dopant's neighbours. A share on an atom is that of the weight within all the atoms' spheres. Carriers count as free where over half of their orbital (or 35%, if that gives a whole number of them) lies on the host's few states nearest the edge, or nearly all on its nearest dozen, and the edge itself holds some. Two filled orbitals that share one such state evenly count as one. The plane waves reach 430 eV, with the PAW files C_GW, Si_GW and Te_GW. Levels are from the doped cell's valence edge, and their ranges are over the k-points that were run. The dopant's own are the states with over a quarter of their weight on it, within the energies that were looked at. For these levels, an edge that isn't well defined is taken as the undoped cell's, aligned by the potential at the cores, or, in a cell with no free carriers or partly filled band, as its lowest empty level, if that is higher.", "known_error": "Which of a dopant's carriers are bound, and its own levels, weren't checked against measurements, and one dopant in a cell can't be a mixture of charge states. Mo on 6.25% of In₂O₃'s In sites has no free electrons here in HSE06, though measured Mo-doped films have 2 to 5×10²⁰ cm⁻³. In our tests on F in ZnO and Al in Si, a cutoff of 620 eV with finer grids moved the meta-GGAs' change of gap, Fermi level and mass by at most 1%. For Al in 54 atoms of Si, a finer k-mesh moved HSE06's by 3%, 1% and under 1%. The array's shape matters. For 147 dopants in two shapes of cell, scaled to one concentration, r²SCAN's change of gap differed by a median of 0.012 eV (28% of it), and for one in ten by over 0.04 eV, or more than its own size.", "HSE06, a screened hybrid": {"k_mesh": "2×2×2, shifted off Γ", "spin": "It was run without spin.", "outcome": "It gives no free carriers.", "undoped_gap_eV": 3.136, "conduction_edge": {"note": "It isn't well defined, since the dopant spreads its weight over levels that lie well apart.", "split_between": [{"shift_eV": -1.279, "weight_percent": 14}, {"shift_eV": -0.154, "weight_percent": 15}, {"shift_eV": -0.04, "weight_percent": 53}, {"shift_eV": 0.123, "weight_percent": 13}]}, "valence_edge": {"shift_eV": 0.115, "weight_kept_percent": 79, "on_the_dopant_percent": 12.0, "split_between": [{"shift_eV": -0.411, "weight_percent": 13}, {"shift_eV": 0.055, "weight_percent": 45}, {"shift_eV": 0.207, "weight_percent": 32}]}, "gap_between_the_cell's_filled_and_empty_bands_at_the_k_points_run_eV": 0.601, "impurity_bands_in_the_gap": [{"range_at_its_few_k_points_eV": [1.74, 2.27], "on_the_dopant_percent": 6, "on_its_neighbours_percent": 25, "can_hold_electrons": 2}], "energies_looked_at_eV": [-1.1, 6.5], "notes": ["Its k-mesh is too coarse to give a wide band's mean level or filling, and may part one such band into several entries."]}, "r²SCAN, a meta-GGA": {"k_mesh": "5×5×5, through Γ", "spin": "It was run without spin.", "outcome": "It gives no free carriers.", "undoped_gap_eV": 2.605, "conduction_edge": {"note": "It isn't well defined, since the dopant spreads its weight over levels that lie well apart.", "split_between": [{"shift_eV": -1.037, "weight_percent": 15}, {"shift_eV": -0.145, "weight_percent": 14}, {"shift_eV": -0.032, "weight_percent": 54}, {"shift_eV": 0.139, "weight_percent": 11}]}, "valence_edge": {"shift_eV": 0.103, "weight_kept_percent": 80, "on_the_dopant_percent": 11.0, "split_between": [{"shift_eV": -0.398, "weight_percent": 12}, {"shift_eV": 0.049, "weight_percent": 45}, {"shift_eV": 0.185, "weight_percent": 33}]}, "gap_between_the_cell's_filled_and_empty_bands_at_the_k_points_run_eV": 0.34, "impurity_bands_in_the_gap": [{"mean_eV": 1.88, "range_eV": [1.46, 2.02], "filled_percent": 100, "on_the_dopant_percent": 6, "on_its_neighbours_percent": 24, "can_hold_electrons": 2}], "energies_looked_at_eV": [-1.1, 6.0]}, "TASK, a meta-GGA made for band gaps": {"k_mesh": "5×5×5, through Γ", "spin": "It was run without spin.", "outcome": "It gives no free carriers.", "undoped_gap_eV": 2.954, "conduction_edge": {"note": "It isn't well defined, since the dopant spreads its weight over levels that lie well apart.", "split_between": [{"shift_eV": -1.22, "weight_percent": 15}, {"shift_eV": -0.129, "weight_percent": 14}, {"shift_eV": -0.018, "weight_percent": 60}]}, "valence_edge": {"shift_eV": 0.115, "weight_kept_percent": 80, "on_the_dopant_percent": 11.0, "split_between": [{"shift_eV": -0.411, "weight_percent": 12}, {"shift_eV": 0.056, "weight_percent": 45}, {"shift_eV": 0.205, "weight_percent": 33}]}, "gap_between_the_cell's_filled_and_empty_bands_at_the_k_points_run_eV": 0.544, "impurity_bands_in_the_gap": [{"mean_eV": 2.04, "range_eV": [1.62, 2.17], "filled_percent": 100, "on_the_dopant_percent": 5, "on_its_neighbours_percent": 24, "can_hold_electrons": 2}], "energies_looked_at_eV": [-1.1, 6.3]}, "LAK, a meta-GGA made for gaps and bonding": {"k_mesh": "5×5×5, through Γ", "spin": "It was run without spin.", "outcome": "It gives no free carriers.", "undoped_gap_eV": 3.008, "conduction_edge": {"note": "It isn't well defined, since the dopant spreads its weight over levels that lie well apart.", "split_between": [{"shift_eV": -1.243, "weight_percent": 14}, {"shift_eV": -0.186, "weight_percent": 15}, {"shift_eV": -0.041, "weight_percent": 53}, {"shift_eV": 0.129, "weight_percent": 13}]}, "valence_edge": {"shift_eV": 0.125, "weight_kept_percent": 78, "on_the_dopant_percent": 12.0, "split_between": [{"shift_eV": -0.384, "weight_percent": 14}, {"shift_eV": 0.061, "weight_percent": 45}, {"shift_eV": 0.23, "weight_percent": 31}]}, "gap_between_the_cell's_filled_and_empty_bands_at_the_k_points_run_eV": 0.555, "impurity_bands_in_the_gap": [{"mean_eV": 2.02, "range_eV": [1.64, 2.14], "filled_percent": 100, "on_the_dopant_percent": 6, "on_its_neighbours_percent": 24, "can_hold_electrons": 2}], "energies_looked_at_eV": [-1.1, 6.4]}, "agreement": "The methods agree on the number of free carriers."}, "run_times": ["PBEsol relaxation of a doped cell in VASP, 12 runs (72 atoms): 146 to 602 s each on 8 vCPUs (AMD EPYC, Intel Xeon).", "r²SCAN relaxation of a doped cell in VASP, 8 runs (72 to 96 atoms): 354 to 2,139 s each on 32 vCPUs (AMD EPYC, Intel Xeon).", "r²SCAN bands of the doped cell in VASP (96 atoms): 1,489 s on 32 vCPUs (Intel Xeon).", "r²SCAN stress of the doped cell in VASP (96 atoms): 2,320 s on 32 vCPUs (AMD EPYC).", "r²SCAN stress of the undoped cell in VASP (96 atoms): 1,044 s on 32 vCPUs (AMD EPYC).", "r²SCAN bands of the undoped cell in VASP (96 atoms): 856 s on 32 vCPUs (AMD EPYC).", "TASK bands of the doped cell in VASP (96 atoms): 1,570 s on 32 vCPUs (AMD EPYC).", "TASK bands of the undoped cell in VASP (96 atoms): 640 s on 32 vCPUs (AMD EPYC).", "LAK bands of the doped cell in VASP (96 atoms): 1,867 s on 32 vCPUs (AMD EPYC).", "LAK bands of the undoped cell in VASP (96 atoms): 550 s on 32 vCPUs (Intel Xeon).", "HSE06 bands of the doped cell in VASP (96 atoms): 4,816 s on 32 vCPUs (AMD EPYC).", "HSE06 bands of the undoped cell in VASP (96 atoms): 4,490 s on 32 vCPUs (AMD EPYC)."]}